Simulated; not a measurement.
{"formula": "HfNF", "space_group": "R-3m", "property": "orbital make-up of the electronic states", "method": {"name": "r²SCAN, with Löwdin's projections of the states", "program": "our DFT code", "known_error": "In our tests on 61 crystals, our DFT code and VASP agreed within 0.05 eV on a centre and 1 point on a share nine times in ten, but another choice of orbitals often changes a share by 10 to 60% of itself, and typically moves a centre by 0.1 eV, or by 0.3 for an early metal's d and 0.7 for a metal's p."}, "notes": ["Our DFT code projects the states on free atoms' orbitals, made orthogonal by Löwdin's method, and our own script averages over energy, so counts and shares are approximate.", "A shell's centre is the mean energy of the middle 80% of its filled states, over all its element's atoms, and its marks are the means around their 10% and 90% points. Its count includes its share of the bonds, so a formally empty shell has one too.", "What a shell has below the lowest energy that is counted, as in the 2s bands of N, O and F, is left out, so its count can be short.", "Energies are from the valence-band top, and states are counted down to −12 eV. A shell may have gaps between its marks, so its centre is a mean and needn't be a level. Weight in a distant band can pull a mark far out, and the centre too.", "The shares of the highest filled and the lowest empty state are means over any states that are degenerate with them. Those within 0.3 eV can differ, since a flatter band nearby can outweigh that state.", "The rest of the states lies in shells that aren't named, such as most elements' outer s, or in no orbital, as between the atoms. Most metals' empty p shells aren't projected on, so their neighbours' counts and shares take in part of that weight.", "These states are calculated without spin–orbit coupling, which would split Hf 5d.", "The remaining notes are on the crystal's structure and ground state.", "The gap in r²SCAN is typically 20 to 30% too narrow, by our tests."], "values": {"filled_shells": {"Hf 5d": {"electrons_per_atom": 1.8, "centre_eV": -3.32, "lower_mark_eV": -6.5, "upper_mark_eV": -1.0}, "N 2p": {"electrons_per_atom": 4.2, "centre_eV": -2.11, "lower_mark_eV": -4.4, "upper_mark_eV": -0.6}, "F 2p": {"electrons_per_atom": 5.6, "centre_eV": -5.46, "lower_mark_eV": -6.7, "upper_mark_eV": -3.1}}, "shares_within_0.3_eV_of_the_valence_band_top_percent": {"N 2p": 88, "Hf 5d": 6, "F 2p": 1, "the rest": 4}, "shares_within_0.3_eV_of_the_conduction_band_bottom_percent": {"Hf 5d": 83, "N 2p": 11, "F 2p": 2, "the rest": 3}, "shares_of_the_highest_filled_state_percent": {"N 2p": 91, "Hf 5d": 3, "F 2p": 1, "the rest": 4}, "shares_of_the_lowest_empty_state_percent": {"Hf 5d": 83, "N 2p": 11, "F 2p": 3, "the rest": 3}}, "structure": {"cell": {"a": 3.622, "c": 18.231}, "sites": [["Hf", "6c", 0, 0, 0.2362], ["N", "6c", 0, 0, 0.1193], ["F", "6c", 0, 0, 0.3662]], "relaxed_in": "r²SCAN", "starting_structure": "a calculated one from the Alexandria database"}, "ground_state": {"method": "r²SCAN", "program": "our DFT code", "energy_above_hull_meV_per_atom": 51, "magnetic_order": "none"}, "notes_on_the_results": {"notes": ["The remaining notes are on the crystal's structure and ground state.", "The crystal lies 51 meV per atom above another structure of this formula, one built by analogy with a form of ZrNF, in space group P2_1/c."]}, "run_times": {"this_property": ["Our DFT code, r²SCAN single point with density of states (6 atoms, 8×8×8 k-mesh, 18×18×18 k-mesh for the density of states): 11 s on 16 vCPUs (AMD EPYC)."]}}